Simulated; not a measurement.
{"material": "amorphous SiO₂/largely crystalline HfO₂ with an oxide layer of 50% Mg and 50% Sr, at 10.9×10¹⁴ cations/cm²", "family": "thinner and thicker dipole layers between amorphous silica and largely crystalline hafnia", "design": {"dopant": "Mg", "codopant": "Sr", "share": 50, "cations": 12}, "added_cations_1e14_per_cm2": {"Mg": 5.44, "Sr": 5.44}, "method": "Learned potentials made this structure. NEP89 quenched the two films, and PET-MAD relaxed them, and then, with every mass set to 25 u, melted the middle of the stack at 5000 K, held it at 3200 K for 4.5 ps, cooled it to 1400 K in 9 ps and then to 100 K, and relaxed it. r²SCAN at 500 eV (PAW, Γ point, dipole correction) then relaxed it for up to 12 steps, towards 0.12 eV/Å. Atoms tagged 0 stayed where the potentials put them, and those tagged 2 moved as one body. The undoped stacks' and crystalline oxides' values were calculated beforehand in the DFT code, with the same PAW files. A threshold shift is the vacuum step of a blank, which is the same stack with a layer of HfO₂, less this stack's. The blank's layer has as many cations as this one. What HSE06 adds to the blank is taken from a blank with eight. No cell was tested for whether bonds still join the silica to the hafnia.", "check_against_measurements": "At this dose the method failed its check. With La, Al and Y, mean shifts from the blank were 0.37 V off, where predicting no shift gives 0.29, though the three came out in the measured order. From the stack with no layer, which wasn't the check's zero, they were 0.20 V off. The measured values were interpolated or scaled from other doses, and the other elements and quantities are unchecked at this one. Measured with Mg alone, in other stacks: −0.2 V (Ritzenthaler et al., ICICDT 2015) and −0.5 V (Sato et al., VLSI Symposium 2008), both at unknown doses. Measured with Sr alone, in other stacks: the most negative of five caps of unknown dose (Kirsch et al., Applied Physics Letters, 2008), whose shifts were 0.25 to 0.6 V in size (Sivasubramani et al., VLSI Symposium 2007).", "limits": "There is no silicon channel, gate metal or fixed charge, and the layer was put at the interface by hand. The potentials have no explicit long-range electrostatics. PET-MAD's energies favour large dipoles more than r²SCAN's do, so it probably exaggerates differences between layers. The slab's free faces can set its gap. The melt's height is fixed by an assumed volume for each oxide, which the added thickness mostly repeats.", "note": "This is one small glass. Its step scatters from glass to glass by 0.6 to 1.2 V, depending on the layer, so only the mean of many is a prediction. A state's shares are as the DFT code divides it among the atoms, and another division would give other shares.", "zero_of_the_shifts": "The blank only adds HfO₂ to HfO₂, which should shift nothing, yet its vacuum step lies 0.41 ± 0.05 V from that of the stack with no layer, for an unknown cause. So the zero of these shifts is unsure by about that much, and those from the blank were mostly more negative than the measured ones.", "threshold_shift_of_all_cells_V": {"mean": -1.234, "standard_error": 0.091, "cells": 128, "mean_from_the_stack_with_no_layer": -0.824}, "r2SCAN": {"vacuum_step_hafnia_less_silica_eV": -0.149, "slab_gap_eV": 3.918, "highest_filled_state_shares": {"O": 0.95, "Si": 0.0, "Hf": 0.04, "Sr": 0.0, "Mg": 0.0}, "lowest_empty_state_shares": {"O": 0.59, "Si": 0.09, "Hf": 0.03, "Sr": 0.06, "Mg": 0.23}, "threshold_shift_V": -1.679, "largest_force_left_eV_per_angstrom": 0.107, "dopants": {"Mg": {"effective_coordination_number": 4.38, "oxygen_bond_angstrom": 2.015, "share_of_its_oxygens_on_Si": 0.42, "share_of_its_oxygens_on_Hf": 0.58}, "Sr": {"effective_coordination_number": 5.78, "oxygen_bond_angstrom": 2.572, "share_of_its_oxygens_on_Si": 0.48, "share_of_its_oxygens_on_Hf": 0.6}}, "Si_O_Si_bridges": 40, "oxygens_on_one_Si": 16, "O_O_bonds": 0}, "structure_from_the_learned_potentials": {"cell_angstrom": [10.5, 10.5, 30.0], "elements": "O Si O O O O Si O O O Si O O O Si O O Si O Si O Si O O O Si O Si Si O Si Si O O O O Si O O O O O Si O O O O O Si Si Si Si O O O O O O O O Si O O Si Si Si O O Si O Si O O Hf O Hf Hf Hf Hf O Hf O Hf Hf O O Hf O Hf O Hf O Hf O O Hf O O O Hf O Hf O O O O O O O O O O Hf O O O O O O O O O O O Hf Hf Hf O Hf O O Hf O O O O Hf O Hf O Hf O O O O Sr O Sr Mg Mg O O O O O Mg O Sr Mg Mg O Sr O O Sr Sr Mg O", "tags": "010100001001101001000101011101000010001111011110110101011011111010010011112211221221121212112222111112212221122121222111122212211112121112222121111111111111111111111111", "positions_angstrom": [[2.121, 7.28, 5.449], [6.361, 9.112, 10.083], [10.264, 1.556, 8.184], [5.537, 7.788, 12.892], [2.691, 8.242, 7.938], [8.355, 8.876, 7.004], [4.831, 10.38, 6.333], [0.05, 10.174, 6.223], [2.573, 4.449, 18.941], [6.27, 8.581, 8.571], [0.687, 0.964, 6.96], [1.079, 6.402, 12.778], [1.45, 2.551, 10.074], [10.127, 7.461, 5.82], [1.396, 7.648, 11.706], [0.096, 8.623, 8.236], [5.405, 4.219, 6.599], [5.818, 4.757, 10.172], [1.073, 3.748, 7.789], [0.381, 2.865, 8.943], [3.674, 9.359, 5.754], [8.579, 3.497, 10.727], [3.021, 3.514, 5.926], [4.945, 9.181, 10.864], [0.8, 4.905, 5.465], [2.373, 5.635, 13.465], [7.897, 6.749, 13.134], [4.284, 0.565, 19.752], [0.868, 6.426, 6.033], [4.754, 3.762, 13.489], [1.425, 3.586, 6.214], [3.498, 0.993, 8.555], [4.831, 1.484, 5.859], [4.603, 10.494, 7.925], [7.152, 0.014, 10.252], [6.742, 6.724, 6.842], [9.913, 8.779, 6.774], [4.023, 2.496, 8.157], [3.249, 0.752, 10.121], [2.935, 2.401, 12.184], [9.667, 2.611, 14.185], [8.608, 1.898, 10.984], [6.857, 8.356, 7.086], [4.737, 3.696, 10.736], [0.123, 8.518, 12.169], [9.748, 3.778, 9.654], [6.063, 5.813, 11.376], [1.055, 6.288, 7.651], [3.915, 3.706, 12.142], [6.804, 7.084, 12.047], [1.317, 7.613, 8.541], [7.608, 0.78, 11.649], [0.813, 2.128, 5.81], [7.227, 3.983, 9.979], [2.126, 0.716, 7.703], [4.004, 2.0, 20.456], [1.066, 0.534, 11.72], [6.137, 9.443, 6.09], [8.797, 4.194, 12.182], [1.329, 7.312, 10.122], [4.323, 8.84, 12.353], [7.306, 3.797, 14.446], [3.111, 5.132, 12.121], [5.452, 5.758, 7.212], [8.777, 3.954, 13.816], [3.242, 7.932, 6.421], [4.287, 6.706, 6.605], [4.186, 9.892, 13.526], [4.372, 2.923, 6.614], [5.309, 5.519, 8.819], [2.158, 1.509, 11.085], [8.62, 10.326, 12.497], [3.033, 10.41, 18.909], [0.138, 8.062, 17.307], [2.588, 3.361, 22.53], [4.339, 4.775, 23.016], [0.671, 5.152, 18.647], [9.547, 3.068, 20.512], [4.338, 10.022, 23.029], [6.093, 5.887, 22.735], [7.796, 5.56, 19.109], [9.587, 3.357, 22.534], [0.838, 4.772, 23.016], [4.291, 5.468, 19.18], [1.4, 1.504, 15.554], [2.588, 0.635, 22.733], [9.728, 8.523, 20.42], [4.337, 8.648, 24.501], [6.018, 7.593, 17.352], [7.834, 3.399, 24.488], [0.697, 3.32, 15.352], [0.839, 9.751, 20.961], [9.589, 2.106, 24.118], [2.588, 8.609, 22.546], [4.335, 3.403, 24.487], [0.839, 10.02, 23.029], [5.774, 1.375, 15.567], [4.505, 4.528, 20.938], [9.27, 4.131, 18.852], [3.017, 7.43, 16.251], [6.031, 6.669, 19.316], [7.84, 4.773, 23.019], [0.838, 6.207, 24.547], [7.146, 5.62, 17.11], [4.339, 0.964, 24.546], [6.086, 3.362, 22.532], [6.086, 8.61, 22.546], [6.658, 9.054, 18.547], [7.834, 1.905, 20.269], [0.839, 0.962, 24.548], [0.841, 3.401, 24.486], [0.66, 2.087, 20.064], [2.589, 7.354, 24.125], [0.599, 4.647, 20.749], [7.844, 6.206, 24.549], [9.588, 0.63, 22.738], [6.09, 0.635, 22.735], [9.604, 9.427, 18.552], [5.975, 4.024, 18.833], [8.005, 9.727, 20.831], [4.572, 8.706, 16.404], [9.59, 5.885, 22.731], [9.587, 8.606, 22.544], [4.338, 6.208, 24.545], [5.99, 2.946, 20.474], [7.837, 10.02, 23.031], [6.089, 2.11, 24.116], [7.677, 4.433, 20.899], [2.532, 8.774, 20.318], [8.613, 1.2, 17.579], [0.875, 7.656, 19.468], [2.589, 2.111, 24.115], [4.39, 9.832, 20.861], [2.587, 5.887, 22.731], [3.209, 6.672, 14.397], [3.51, 7.199, 19.781], [7.716, 0.208, 18.992], [7.839, 0.961, 24.551], [9.59, 7.353, 24.125], [0.839, 8.648, 24.501], [6.09, 7.356, 24.127], [4.396, 6.198, 17.113], [7.834, 8.647, 24.502], [9.507, 6.446, 17.877], [7.066, 7.744, 15.709], [7.128, 2.926, 16.896], [1.972, 4.409, 14.382], [6.548, 9.783, 14.503], [9.784, 7.012, 13.611], [6.564, 8.188, 20.526], [6.436, 1.252, 12.571], [2.877, 8.162, 12.023], [9.567, 5.141, 14.647], [1.755, 9.064, 16.528], [5.726, 1.014, 19.083], [8.584, 6.429, 16.032], [0.6, 3.697, 17.22], [0.606, 1.034, 17.999], [2.338, 3.194, 20.544], [10.002, 10.04, 11.14], [1.512, 6.475, 17.175], [5.72, 5.736, 14.622], [8.374, 7.079, 20.316], [9.897, 7.932, 15.424], [3.62, 0.384, 15.854], [0.141, 0.056, 14.048], [5.972, 2.407, 13.978], [7.331, 8.051, 10.87]]}, "structure_after_r2SCAN": {"cell_angstrom": [10.5, 10.5, 30.0], "elements": "O Si O O O O Si O O O Si O O O Si O O Si O Si O Si O O O Si O Si Si O Si Si O O O O Si O O O O O Si O O O O O Si Si Si Si O O O O O O O O Si O O Si Si Si O O Si O Si O O Hf O Hf Hf Hf Hf O Hf O Hf Hf O O Hf O Hf O Hf O Hf O O Hf O O O Hf O Hf O O O O O O O O O O Hf O O O O O O O O O O O Hf Hf Hf O Hf O O Hf O O O O Hf O Hf O Hf O O O O Sr O Sr Mg Mg O O O O O Mg O Sr Mg Mg O Sr O O Sr Sr Mg O", "tags": "010100001001101001000101011101000010001111011110110101011011111010010011112211221221121212112222111112212221122121222111122212211112121112222121111111111111111111111111", "positions_angstrom": [[2.121, 7.28, 5.449], [6.402, 9.105, 10.075], [10.264, 1.556, 8.184], [5.548, 7.763, 12.83], [2.691, 8.242, 7.938], [8.355, 8.876, 7.004], [4.831, 10.38, 6.333], [0.05, 10.174, 6.223], [2.641, 4.351, 18.736], [6.27, 8.581, 8.571], [0.687, 0.964, 6.96], [1.14, 6.368, 12.707], [1.433, 2.522, 10.078], [10.127, 7.461, 5.82], [1.435, 7.639, 11.677], [0.096, 8.623, 8.236], [5.405, 4.219, 6.599], [5.832, 4.72, 10.144], [1.073, 3.748, 7.789], [0.381, 2.865, 8.943], [3.674, 9.359, 5.754], [8.586, 3.491, 10.662], [3.021, 3.514, 5.926], [4.994, 9.227, 10.85], [0.8, 4.905, 5.465], [2.433, 5.571, 13.353], [7.91, 6.71, 13.077], [4.363, 0.478, 19.548], [0.868, 6.426, 6.033], [4.773, 3.728, 13.418], [1.425, 3.586, 6.214], [3.498, 0.993, 8.555], [4.831, 1.484, 5.859], [4.603, 10.494, 7.925], [7.255, -0.03, 10.182], [6.742, 6.724, 6.842], [9.913, 8.779, 6.774], [4.023, 2.496, 8.157], [3.24, 0.726, 10.107], [2.957, 2.361, 12.151], [9.663, 2.55, 14.093], [8.637, 1.895, 10.912], [6.857, 8.356, 7.086], [4.776, 3.619, 10.67], [0.133, 8.469, 12.126], [9.761, 3.812, 9.611], [6.069, 5.755, 11.362], [1.055, 6.288, 7.651], [3.944, 3.653, 12.068], [6.806, 7.042, 12.006], [1.317, 7.613, 8.541], [7.645, 0.774, 11.579], [0.813, 2.128, 5.81], [7.243, 3.974, 9.898], [2.126, 0.716, 7.703], [4.075, 1.915, 20.241], [1.081, 0.485, 11.723], [6.137, 9.443, 6.09], [8.811, 4.192, 12.103], [1.351, 7.281, 10.103], [4.358, 8.844, 12.32], [7.33, 3.744, 14.332], [3.142, 5.077, 11.991], [5.452, 5.758, 7.212], [8.806, 3.906, 13.727], [3.242, 7.932, 6.421], [4.287, 6.706, 6.605], [4.239, 9.885, 13.5], [4.372, 2.923, 6.614], [5.309, 5.519, 8.819], [2.151, 1.471, 11.078], [8.632, 10.325, 12.463], [3.119, 10.342, 18.682], [0.19, 7.973, 17.142], [2.677, 3.251, 22.32], [4.427, 4.665, 22.806], [0.743, 5.058, 18.452], [9.617, 2.986, 20.306], [4.426, 9.912, 22.819], [6.181, 5.777, 22.525], [7.862, 5.475, 18.913], [9.676, 3.247, 22.324], [0.926, 4.662, 22.806], [4.362, 5.36, 18.972], [1.479, 1.406, 15.396], [2.676, 0.525, 22.523], [9.806, 8.419, 20.238], [4.426, 8.538, 24.291], [6.062, 7.537, 17.211], [7.923, 3.29, 24.278], [0.762, 3.199, 15.181], [0.924, 9.651, 20.743], [9.678, 1.996, 23.908], [2.676, 8.499, 22.336], [4.423, 3.293, 24.276], [0.928, 9.911, 22.819], [5.868, 1.315, 15.463], [4.595, 4.432, 20.723], [9.334, 4.043, 18.636], [3.075, 7.37, 16.111], [6.091, 6.575, 19.145], [7.929, 4.663, 22.809], [0.926, 6.097, 24.336], [7.186, 5.561, 16.916], [4.427, 0.854, 24.336], [6.174, 3.253, 22.322], [6.174, 8.5, 22.336], [6.735, 8.97, 18.395], [7.928, 1.818, 20.016], [0.927, 0.853, 24.337], [0.93, 3.291, 24.276], [0.728, 2.006, 19.859], [2.677, 7.244, 23.915], [0.668, 4.563, 20.535], [7.932, 6.097, 24.339], [9.676, 0.52, 22.528], [6.179, 0.525, 22.525], [9.676, 9.336, 18.376], [6.053, 3.928, 18.622], [8.1, 9.639, 20.634], [4.606, 8.651, 16.322], [9.678, 5.775, 22.521], [9.675, 8.496, 22.334], [4.427, 6.098, 24.335], [6.069, 2.852, 20.265], [7.925, 9.91, 22.821], [6.177, 2.001, 23.906], [7.757, 4.33, 20.686], [2.614, 8.681, 20.119], [8.712, 1.05, 17.329], [0.933, 7.539, 19.276], [2.678, 2.001, 23.905], [4.455, 9.745, 20.651], [2.676, 5.777, 22.52], [3.282, 6.607, 14.266], [3.559, 7.109, 19.526], [7.817, 0.108, 18.789], [7.927, 0.852, 24.341], [9.678, 7.243, 23.915], [0.927, 8.538, 24.291], [6.179, 7.246, 23.917], [4.456, 6.114, 16.921], [7.922, 8.537, 24.292], [9.556, 6.368, 17.681], [7.122, 7.732, 15.596], [7.282, 2.85, 16.736], [2.019, 4.34, 14.25], [6.644, 9.762, 14.405], [9.81, 6.93, 13.486], [6.663, 8.091, 20.343], [6.423, 1.241, 12.431], [2.901, 8.193, 11.969], [9.606, 5.097, 14.522], [1.783, 8.999, 16.334], [5.815, 0.911, 18.901], [8.617, 6.394, 15.869], [0.68, 3.595, 17.033], [0.702, 0.918, 17.823], [2.408, 3.088, 20.338], [10.023, 10.017, 11.142], [1.572, 6.4, 16.99], [5.765, 5.653, 14.568], [8.444, 6.985, 20.117], [9.934, 7.898, 15.259], [3.715, 0.349, 15.819], [0.197, -0.188, 14.1], [5.988, 2.354, 13.877], [7.342, 8.001, 10.828]]}, "run_times": ["melt and quench of 2 cells with the learned potential PET-MAD, 64 runs (168 atoms): 3,238 to 5,884 s each on 4 vCPUs (AMD EPYC, Intel Xeon).", "r²SCAN relaxation, 128 runs (168 atoms): 125 to 979 s each on 16 vCPUs (AMD EPYC, Intel Xeon).", "HSE06 single point, 4 runs (168 atoms): 448 to 914 s each on 16 vCPUs (AMD EPYC, Intel Xeon)."]}